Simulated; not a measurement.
{"formula": "Na2ZnSn2S6", "space_group": "Fdd2", "property": "Bader charges", "method": {"name": "r²SCAN+rVV10, with Bader's analysis of the density", "program": "our DFT code", "known_error": "In our tests on over 100 crystals, our DFT code's and VASP's mean charges of an element differed by 0.01 e in the median, and by about 0.3 e at most, in perchlorates, where our DFT code's match a calculation with all the electrons."}, "notes": ["Sites are numbered by element in the order of the structure's list, and are given only where an element's atoms differ by 0.05 e or more.", "A Bader charge is not an oxidation state: in a salt it's usually smaller, and in an alloy it also counts how the atoms share the space.", "Our own script averages the atoms' charges, and gives any maximum of the density on a bond between two like atoms of a non-metal or metalloid to those atoms.", "The values leave out spin–orbit coupling.", "The remaining notes are on the crystal's structure and ground state.", "The gap in r²SCAN+rVV10 is typically 20 to 30% too narrow, by our tests."], "structure": {"cell": {"a": 13.008, "b": 23.448, "c": 7.241}, "sites": [["Na", "16b", 0.0785, 0.2005, 0], ["Zn", "8a", 0, 0, 0.2376], ["Sn", "16b", 0.1225, 0.1111, 0.5143], ["S", "16b", 0.0372, 0.4208, 0.5545], ["S", "16b", 0.0547, 0.3629, 0.0762], ["S", "16b", 0.1044, 0.2648, 0.6724]], "relaxed_in": "r²SCAN+rVV10", "starting_structure": "a measured one from the Crystallography Open Database"}, "values": {"mean_charges_e": {"Na": 0.87, "Zn": 0.95, "Sn": 1.58, "S": -0.98}, "charges_of_unlike_sites_e": {"S1": -0.99, "S2": -0.91, "S3": -1.04}, "mean_basin_volumes_Å3": {"Na": 10.6, "Zn": 13.2, "Sn": 17.7, "S": 33.9}}, "ground_state": {"method": "r²SCAN+rVV10", "program": "our DFT code", "energy_above_hull_meV_per_atom": 45, "magnetic_order": "none"}, "run_times": {"this_property": ["Our DFT code, r²SCAN+rVV10 single point with Bader charges (22 atoms, 75 k-points): 30 s on 16 vCPUs (AMD EPYC)."]}}